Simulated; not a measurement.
{"formula": "NiSi", "space_group": "Pnma", "property": "the thermal expansion, the Grüneisen parameter, and the volume and bulk modulus when warm", "method": {"name": "quasi-harmonic phonons, starting from the crystal as relaxed in r²SCAN", "program": "The DFT code; the learned potential PET-OMAD; the learned potential PET-MAD; the learned potential PET-OMat", "settings": {"functional": "r2SCAN", "axes": false}, "run_in": "r²SCAN", "by_quantity": ["bulk modulus: r²SCAN, Reuss's bound at 300 K", "Grüneisen parameter: r²SCAN, quasi-harmonic to first order, at 300 K", "heat capacity: r²SCAN, quasi-harmonic to first order, at constant pressure, with the electrons' part, if any, at 300 K", "linear thermal expansion: r²SCAN, quasi-harmonic to first order, at 300 K; a mean over directions", "mean linear thermal expansion: r²SCAN, quasi-harmonic to first order; a mean over directions"], "in_general": "Phonons at a few wavevectors are calculated with the crystal pulled and pushed, after relaxing it in the chosen functional. Grüneisen's relation gives the expansion, at the volume of 0 K. Further anharmonicity and magnetic disorder are left out. For 50 simple crystals at 300 K, PBEsol and r²SCAN were typically 5–10% off measurement, and one time in ten a quarter off (Adachi, 2009; Corruccini and Gniewek, 1961; others). The DFT code gives the forces and stresses. Our own scripts take the compliance and the phonons by finite differences, and sum over the modes. Learned potentials, on structures that they relaxed, usually guide the choice of wavevectors and swelling.", "caveats": ["Learned potentials only chose its wavevectors and screened its stability.", "This first-order formula was chosen here over the full quasi-harmonic one because it matched measured expansions better, and this crystal may have been among those compared."]}, "structure": {"cell": {"a": 5.105, "b": 3.353, "c": 5.559}, "sites": [["Ni", "4c", 0.0079, 0.25, 0.1888], ["Si", "4c", 0.1787, 0.25, 0.584]], "relaxed_in": "r²SCAN", "starting_structure": "a measured one from the Crystallography Open Database"}, "values": {"mean_linear_thermal_expansion_at_300_K_by_r²SCAN_in_10⁻⁶/K": 9.5, "mean_linear_thermal_expansion_from_300_to_1000_K_by_r²SCAN_in_10⁻⁶/K": 10.6, "mean_Grüneisen_parameter_at_300_K_by_r²SCAN": 1.63, "thermal_pressure_coefficient_at_300_K_by_r²SCAN_in_MPa/K": 4.95, "Reuss_bulk_modulus_at_300_K_by_r²SCAN_in_GPa": "171.0 (and 178.5 at 0 K without vibrations)", "heat_capacity_at_constant_pressure_at_300_K_by_r²SCAN_in_J/(K·mol_of_atoms)": 22.2, "volume_at_300_K_with_vibrations_by_r²SCAN_in_Å³_per_atom": "12.03 (and 11.89 without them)", "mean_linear_thermal_expansion_at_300_K_in_the_full_quasi-harmonic_approximation_by_r²SCAN_in_10⁻⁶/K": 9.9, "share_of_the_positive_part_of_the_expansion_at_300_K_that_modes_with_a_negative_Grüneisen_parameter_cancel_by_r²SCAN_in_%": 0}, "notes_on_the_results": {"notes": ["Thermal expansion, quasi-harmonic to first order, in the DFT code with r²SCAN. The phonons are frozen waves at 4 special wavevectors, in supercells of up to 16 atoms, with the crystal pulled and pushed by up to 0.8%. The wavevectors were chosen by the learned potentials PET-OMAD and PET-MAD, which give 9.6 and 9.7 × 10⁻⁶/K for the mean coefficient, on structures that the potentials relaxed and DFT didn't. In our tests such a set typically missed a denser one's mean coefficient by 1%, and one time in ten by 4%.", "At 300 K the mean linear coefficient is 9.5 × 10⁻⁶/K. The mean coefficient is 4.1 at 100 K, 8.0 at 200 K, 10.1 at 400 K, 10.4 at 500 K, 10.7 at 700 K, 11.0 at 1000 K and 11.1 at 1300 K, and averages 10.6 from 300 to 1000 K. The modes and the stiffness are kept as at 0 K, so a real crystal's coefficient usually rises further when hot.", "At 300 K the coefficient is the mean Grüneisen parameter, 1.63, times the heat capacity, 3.03 J/(K cm³), over three times the bulk modulus, 174.3 GPa by Reuss's bound, all at the volume that zero-point motion gives at 0 K. The first two multiply to the thermal pressure coefficient, by which the pressure rises at fixed volume: 4.95 MPa/K. The full quasi-harmonic approximation, which lets the crystal soften as it swells and here, as a simplification, takes each frequency as a straight line in the strain, gives 9.9 × 10⁻⁶/K, which is no surer.", "The lowest third of the modes, at 158 cm⁻¹ on average and with 78% of their kinetic energy on Ni, have a Grüneisen parameter of 1.48, and add 3.1 × 10⁻⁶/K to the mean coefficient. For the middle third (257 cm⁻¹, 54% on Ni) those are 1.70 and 3.3, and for the highest (369 cm⁻¹, 82% on Si) 1.74 and 3.0. In our test, a finer set of wavevectors typically moved such a parameter by under 0.1, but by up to 0.4, and a frequency by up to 6%. The electrons add 0.1 × 10⁻⁶/K to the mean coefficient. No mode at these wavevectors has a negative Grüneisen parameter.", "Zero-point motion changes the static crystal's volume by +0.62%, and warming to 300 K by a further +0.50%, which makes 12.03 Å³ per atom. That takes the bulk modulus from the static crystal's 178.5 GPa to 171.0. The heat capacity at 300 K is 21.9 J/(K·mol of atoms) at constant volume, and 22.2 at constant pressure. Of each, 0.2 is the electrons'.", "The calculated modes' frequencies follow, in cm⁻¹ at the volume of 0 K, with each one's Grüneisen parameter under an even pressure in brackets. At q = (0, 0, 1/2), which stands for 25.0% of the zone: 2 × 111 (1.53), 2 × 129 (1.30), 2 × 174 (1.90), 2 × 182 (2.55), 2 × 217 (1.60), 2 × 240 (1.29), 2 × 298 (1.71), 2 × 313 (1.83), 2 × 320 (1.94), 2 × 339 (2.19), 2 × 382 (1.45), 2 × 406 (1.45). At q = (1/2, 0, 1/2), which stands for 25.0% of the zone: 2 × 135 (1.66), 2 × 155 (1.61), 2 × 156 (2.48), 2 × 161 (1.00), 2 × 231 (2.01), 2 × 231 (1.64), 2 × 296 (1.59), 2 × 314 (1.91), 2 × 315 (1.97), 2 × 336 (2.12), 2 × 380 (1.44), 2 × 402 (1.45). At q = (0, 1/2, 1/2), which stands for 25.0% of the zone: 2 × 124 (0.10), 2 × 146 (1.41), 2 × 192 (1.96), 2 × 208 (1.00), 2 × 213 (1.79), 2 × 244 (1.82), 2 × 262 (1.62), 2 × 287 (1.83), 2 × 355 (1.90), 2 × 377 (1.77), 2 × 387 (1.68), 2 × 395 (1.56). At q = (1/2, 1/2, 1/2), which stands for 25.0% of the zone: 4 × 143 (0.87), 4 × 186 (1.29), 4 × 205 (1.87), 4 × 276 (1.89), 4 × 367 (1.71), 4 × 387 (1.73). Here q is in the reciprocal axes of the conventional cell.", "In DFT the crystal is stable at the wavevectors that were calculated, near the volume that zero-point motion gives it, and hasn't been tested elsewhere. The electrons are smeared by 0.25 eV, which can hide an instability that comes from states near the Fermi level. The crystal is stable throughout the zone in the learned potentials PET-OMAD, PET-MAD and PET-OMat, on structures that the potentials relaxed and DFT didn't. Left out are defects, melting and other changes of phase, and any anharmonicity beyond the modes' shift with strain."], "on_the_method": {"caveats": ["The wavevectors were chosen by the learned potentials PET-OMAD and PET-MAD, which give 9.6 and 9.7 × 10⁻⁶/K for the mean coefficient, on structures that the potentials relaxed and DFT didn't. In our tests such a set typically missed a denser one's mean coefficient by 1%, and one time in ten by 4%.", "For the middle third (257 cm⁻¹, 54% on Ni) those are 1.70 and 3.3, and for the highest (369 cm⁻¹, 82% on Si) 1.74 and 3.0. In our test, a finer set of wavevectors typically moved such a parameter by under 0.1, but by up to 0.4, and a frequency by up to 6%."]}}, "run_times": {"this_calculation": ["The learned potential PET-OMAD, relaxation, and quasi-harmonic phonons in supercells (8-atom unit cell): 86 s on 4 vCPUs (AMD EPYC).", "The learned potential PET-MAD, relaxation, and quasi-harmonic phonons in supercells (8-atom unit cell): 2.2 min on 4 vCPUs (AMD EPYC).", "The learned potential PET-OMat, relaxation, and quasi-harmonic phonons in supercells (8-atom unit cell): 88 s on 4 vCPUs (AMD EPYC).", "r²SCAN single point, 18 runs (8 atoms, 924 k-points): 22 to 35 s each on 4 vCPUs (Intel Xeon), summing to 8.8 min.", "r²SCAN single point, 28 runs (16 atoms): from 16 s to 66 s (both of those: 150 k-points) on 16 vCPUs, summing to 12 min.", "Together these used 4.1 vCPU-hours."]}}